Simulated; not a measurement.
{"formula": "PbYbBr4", "space_group": "P2/m", "property": "effective masses", "method": {"name": "r²SCAN+rVV10 without spin–orbit coupling or phonons, as the bare bands' conductivity masses, averaged over each edge's carriers at 300 K", "program": "The DFT code and BoltzTraP2 26.3.1"}, "notes": ["The layers lie in the bc plane.", "A carrier's mass is the harmonic mean over directions.", "The distance to the next band is the least at one k-point, among the states within 0.1 eV of the edge.", "A density-of-states mass gives the effective density of states at 300 K, and can lie under the conductivity mass where a band isn't parabolic.", "Spin–orbit coupling on its heavy atoms can change the masses markedly.", "Values are capped at 50 mₑ. A heavier mass is only rough, and the interpolation's noise can make it far too light.", "Coordinates of k are in the reciprocal axes of the conventional cell.", "The remaining notes are on the crystal's structure and ground state.", "r²SCAN binds trivalent Yb too weakly, by about 0.6 eV for each Yb atom beyond its usual error, and divalent YbCl₂ by 0.4, in our tests against measurement.", "r²SCAN puts ytterbium's filled 4f states too high, so the real gap may be much wider than r²SCAN's.", "With spin–orbit coupling a gap in r²SCAN+rVV10 is usually too narrow, so it needn't be nearer the real one than the gap without."], "caution": "Some of these results are doubtful; see the notes after them.", "values": {"electron_mass_mₑ": 0.85, "electron_masses_by_direction_mₑ": {"along b": 0.47, "along c": 0.78, "along a": 7.2}, "electron_mass_within_layers_mₑ": 0.59, "electron_density_of_states_mass_mₑ": 1.7, "effective_density_of_conduction_states_at_300_K_per_cm3": 5.5e+19, "conduction_bottom_at": "near k = (0.33, 0, 0)", "distance_to_the_next_conduction_band_eV": 0.64, "hole_mass_mₑ": "over 50", "hole_masses_by_direction_mₑ": {"along b": 18, "along c": "over 50", "along a": "over 50"}, "hole_mass_within_layers_mₑ": 35, "hole_density_of_states_mass_mₑ": 41, "effective_density_of_valence_states_at_300_K_per_cm3": 6.6e+21, "valence_top_at": "Γ", "distance_to_the_next_valence_band_eV": 0.0}, "structure": {"cell": {"a": 6.272, "b": 4.252, "c": 7.491, "beta": 90.73}, "sites": [["Pb", "1a", 0, 0, 0], ["Yb", "1f", 0, 0.5, 0.5], ["Br", "2m", 0.253, 0, 0.3484], ["Br", "2n", 0.2649, 0.5, 0.8175]], "relaxed_in": "r²SCAN+rVV10", "starting_structure": "a calculated one from the Open Quantum Materials Database"}, "ground_state": {"method": "r²SCAN+rVV10", "program": "dft", "energy_above_hull_meV_per_atom": 41, "magnetic_order": "none"}, "notes_on_the_results": {"notes": ["The valence band comes within 0.02 eV of its top at a point near k = (0.33, 0, 0) too.", "Holes, whose edge lies at Γ: 17.7 mₑ along b, 1000 along c and 2600 along a, with a harmonic mean of 52. Within the layers the mass runs from 17.7 mₑ along b to 1000 along c, with a harmonic mean of 34.9, or 26.2 with the heavier counted as 50. Their band comes within 0.02 eV of that edge at a point near k = (0.33, 0, 0), where the gap counts as direct. Their density-of-states mass, with all bands and valleys, is 41.0 mₑ. At the edge's own wavevector, the next band lies 0.01 eV lower. Among the states within 0.1 eV of the edge, that vertical distance falls to zero.", "With spin–orbit coupling the valence top is at the zone-boundary point k = (0, 0, 0.5), so the holes' masses may differ from these.", "The gap of these bands, 0.38 eV, is well under HSE06's, 2.27, so their edges may be other states than the real ones, or have other shapes.", "r²SCAN+rVV10 puts ytterbium's filled 4f states too high, so the holes here may be theirs where a real crystal's aren't.", "The remaining notes are on the crystal's structure and ground state.", "Spin–orbit coupling takes the ground state's density of states at the Fermi level from 0.00 to 2.36 per eV per atom."], "on_the_method": {"known_error": "We have no test on bands as narrow as its holes', whose masses depend strongly on the functional, and whose real carriers often hop as small polarons."}}, "run_times": {"this_property": ["r²SCAN+rVV10 single point with band energies, 3 runs (6 atoms, 120 k-points): from 11 s (bands at 2 k-points) to 22 s (bands at 84 k-points) on 4 vCPUs (Intel Xeon), summing to 52 s.", "r²SCAN+rVV10 single point with band energies, 4 runs (6 atoms, 120 k-points): from 6 s (bands at 254 k-points) to 16 s (bands at 216 k-points) on 16 vCPUs (Intel Xeon), summing to 43 s.", "BoltzTraP2, band interpolation and Boltzmann transport (6 atoms, 8 bands, 531 irreducible k-points): 28 s on 4 vCPUs (AMD EPYC).", "Together these used 17 vCPU-minutes."]}}